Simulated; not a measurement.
{"material": "Si₀.₇₈₁₂₅Ge₀.₂₁₈₇₅/Si₀.₉₆₈₇₅Ge₀.₀₃₁₂₅ on Si₀.₉₆₈₇₅Sn₀.₀₃₁₂₅(001)", "family": "junctions of silicon, germanium and tin", "design": {"substrate": "Si0.96875Sn0.03125", "face": "001", "first": "Si0.78125Ge0.21875", "second": "Si0.96875Ge0.03125"}, "junction": "Si₀.₇₈₁₂₅Ge₀.₂₁₈₇₅/Si₀.₉₆₈₇₅Ge₀.₀₃₁₂₅ on Si₀.₉₆₈₇₅Sn₀.₀₃₁₂₅(001)", "substrate": "Si0.96875Sn0.03125", "face": "001", "method": "VASP. Each layer is strained to the substrate's lattice and relaxed in r²SCAN+rVV10. Its band edges are HSE06's, plus the shift that spin–orbit coupling gives the valence edge in r²SCAN. A superlattice of the two, relaxed in r²SCAN, lines them up. An alloy's conduction edge is the centre of its lowest unfolded valley. Its valence edge comes from the centre of its cell's three top levels, split again by the standard three-band formula, with its parents' calculated splitting under this strain and the cell's own strength of spin–orbit coupling.", "check_against_measurements": {"summary": "Against 19 measured junctions on (001), the barrier for holes missed by 0.10 eV on average, which passed narrowly. Most were measured by only one laboratory each, 17 have pure silicon as one side, and only three differ in tin, by up to 10%. The four barriers for electrons all join silicon to alloys with at most 35% germanium, so those in germanium-rich or tin alloys are unchecked, as are junctions of germanium with its tin alloys, the (110) face and the gaps.", "properties": {"barrier for holes": {"bar": "met", "least_change_taken_as_resolved": "0.2 eV"}, "barrier for electrons": {"bar": "missed, with only four measured junctions against the six needed, though those were 0.05 eV off on average", "least_change_taken_as_resolved": "0.2 eV"}}}, "limits": "The atoms are at rest and the interfaces abrupt. Each layer is taken as coherent and uniform, whether or not it could be grown so. This method's gaps are mostly too small, by up to about 0.3 eV in cubic III–V compounds, 0.5 in cubic II–VI ones and 0.9 in ZnO, so it can close a narrow gap that is really open. Against the centre of the top levels in cells of 256 atoms, in r²SCAN without spin–orbit coupling, an alloy's valence edge was mostly within 0.04 eV, but up to 0.12 too low in alloys of very unlike anions, whose highest, partly localised level lay up to 0.18 above it. The small cell also mixes the valleys, so the conduction edge can lie 0.3 eV above the cell's lowest level, and is then uncertain by about 0.1.", "definition": "A barrier is the step in energy that a carrier meets in passing from the first layer into the second, as the mean of the superlattice's two interfaces. For electrons it is the second layer's conduction edge less the first's, and for holes the first layer's valence edge less the second's.", "barriers_eV": {"HSE06": {"electrons": -0.143, "holes": 0.114}, "HSE06 with spin–orbit coupling": {"electrons": -0.143, "holes": 0.143}}, "alignment_as_calculated": "of type II, with electrons in the second layer and holes in the first, whose edges lie 0.89 eV apart, though its smaller barrier is near enough to zero for the method's error to change the type", "first_layer": {"material": "Si0.78125Ge0.21875", "cell": "one special quasirandom structure of 32 atoms", "unstrained_a_by_Vegards_law_A": 5.48, "mean_strain_in_plane_percent": -0.26, "strain_along_growth_axis_percent": -0.01, "mean_tensile_stress_in_plane_GPa": -0.2, "mean_bond_lengths_A": {"Ge–Ge": 2.429, "Si–Ge": 2.387, "Si–Si": 2.354}, "band_gap_eV": {"HSE06": 1.068, "HSE06 with spin–orbit coupling": 1.031}, "HSE06_valleys_above_conduction_edge_eV": {"Δ": [0.0, 0.0, 0.01], "X": [0.1, 0.12, 0.08], "L": [0.82, 0.82, 0.82, 0.83], "Γ": [2.07]}, "splitting_of_top_two_valence_bands_from_its_parents_under_this_strain_eV": 0.021, "small_cells_own_highest_level_above_the_valence_edge_eV": -0.002, "structure_before_relaxing": {"cell_A": [[7.73, 0.0, 0.0], [0.0, 7.73, 0.0], [0.0, 0.0, 10.986]], "symbols": ["Si", "Si", "Si", "Si", "Si", "Si", "Si", "Si", "Si", "Si", "Ge", "Si", "Si", "Si", "Ge", "Si", "Si", "Si", "Si", "Si", "Si", "Si", "Si", "Ge", "Ge", "Si", "Si", "Si", "Ge", "Ge", "Ge", "Si"], "positions_A": [[0.0, 0.0, 0.687], [1.933, 0.0, 2.06], [1.933, 1.933, 3.433], [0.0, 1.933, 4.807], [0.0, 0.0, 6.18], [1.933, 0.0, 7.553], [1.933, 1.933, 8.926], [0.0, 1.933, 10.3], [0.0, 3.865, 0.687], [1.933, 3.865, 2.06], [1.933, 5.798, 3.433], [0.0, 5.798, 4.807], [0.0, 3.865, 6.18], [1.933, 3.865, 7.553], [1.933, 5.798, 8.926], [0.0, 5.798, 10.3], [3.865, 0.0, 0.687], [5.798, 0.0, 2.06], [5.798, 1.933, 3.433], [3.865, 1.933, 4.807], [3.865, 0.0, 6.18], [5.798, 0.0, 7.553], [5.798, 1.933, 8.926], [3.865, 1.933, 10.3], [3.865, 3.865, 0.687], [5.798, 3.865, 2.06], [5.798, 5.798, 3.433], [3.865, 5.798, 4.807], [3.865, 3.865, 6.18], [5.798, 3.865, 7.553], [5.798, 5.798, 8.926], [3.865, 5.798, 10.3]]}, "structure_after_relaxing": {"cell_A": [[7.73, 0.0, 0.0], [0.0, 7.73, 0.0], [0.0, 0.0, 10.959]], "symbols": ["Si", "Si", "Si", "Si", "Si", "Si", "Si", "Si", "Si", "Si", "Ge", "Si", "Si", "Si", "Ge", "Si", "Si", "Si", "Si", "Si", "Si", "Si", "Si", "Ge", "Ge", "Si", "Si", "Si", "Ge", "Ge", "Ge", "Si"], "positions_A": [[0.0, 0.009, 0.695], [1.925, 0.023, 2.04], [1.926, 1.922, 3.419], [0.003, 1.925, 4.784], [-0.003, 0.007, 6.154], [1.925, 0.02, 7.504], [1.9, 1.925, 8.881], [-0.0, 1.924, 10.278], [-0.004, 3.855, 0.691], [1.905, 3.84, 2.065], [1.923, 5.807, 3.425], [-0.02, 5.805, 4.814], [0.021, 3.86, 6.135], [1.905, 3.845, 7.529], [1.925, 5.805, 8.905], [0.004, 5.805, 10.325], [3.864, -0.013, 0.714], [5.805, 0.0, 2.06], [5.805, 1.925, 3.424], [3.863, 1.906, 4.759], [3.868, 0.012, 6.158], [5.806, 0.025, 7.509], [5.829, 1.902, 8.903], [3.864, 1.902, 10.249], [3.868, 3.877, 0.711], [5.825, 3.864, 2.086], [5.809, 5.804, 3.431], [3.886, 5.825, 4.79], [3.844, 3.856, 6.139], [5.827, 3.842, 7.537], [5.804, 5.833, 8.929], [3.86, 5.824, 10.301]]}}, "second_layer": {"material": "Si0.96875Ge0.03125", "cell": "one special quasirandom structure of 32 atoms", "unstrained_a_by_Vegards_law_A": 5.439, "mean_strain_in_plane_percent": 0.5, "strain_along_growth_axis_percent": -0.44, "mean_tensile_stress_in_plane_GPa": 1.0, "mean_bond_lengths_A": {"Si–Ge": 2.39, "Si–Si": 2.357}, "band_gap_eV": {"HSE06": 1.039, "HSE06 with spin–orbit coupling": 1.031}, "HSE06_valleys_above_conduction_edge_eV": {"Δ": [0.09, 0.09, 0.0], "X": [0.21, 0.21, 0.13], "L": [1.08, 1.08, 1.08, 1.08], "Γ": [2.19]}, "splitting_of_top_two_valence_bands_from_its_parents_under_this_strain_eV": 0.052, "small_cells_own_highest_level_above_the_valence_edge_eV": 0.003, "structure_before_relaxing": {"cell_A": [[7.73, 0.0, 0.0], [0.0, 7.73, 0.0], [0.0, 0.0, 10.827]], "symbols": ["Si", "Si", "Si", "Si", "Si", "Si", "Si", "Si", "Si", "Si", "Si", "Si", "Si", "Si", "Si", "Si", "Si", "Si", "Si", "Si", "Si", "Si", "Si", "Si", "Si", "Si", "Si", "Si", "Si", "Ge", "Si", "Si"], "positions_A": [[0.0, 0.0, 0.677], [1.933, 0.0, 2.03], [1.933, 1.933, 3.384], [0.0, 1.933, 4.737], [0.0, 0.0, 6.09], [1.933, 0.0, 7.444], [1.933, 1.933, 8.797], [0.0, 1.933, 10.151], [0.0, 3.865, 0.677], [1.933, 3.865, 2.03], [1.933, 5.798, 3.384], [0.0, 5.798, 4.737], [0.0, 3.865, 6.09], [1.933, 3.865, 7.444], [1.933, 5.798, 8.797], [0.0, 5.798, 10.151], [3.865, 0.0, 0.677], [5.798, 0.0, 2.03], [5.798, 1.933, 3.384], [3.865, 1.933, 4.737], [3.865, 0.0, 6.09], [5.798, 0.0, 7.444], [5.798, 1.933, 8.797], [3.865, 1.933, 10.151], [3.865, 3.865, 0.677], [5.798, 3.865, 2.03], [5.798, 5.798, 3.384], [3.865, 5.798, 4.737], [3.865, 3.865, 6.09], [5.798, 3.865, 7.444], [5.798, 5.798, 8.797], [3.865, 5.798, 10.151]]}, "structure_after_relaxing": {"cell_A": [[7.73, 0.0, 0.0], [0.0, 7.73, 0.0], [0.0, 0.0, 10.83]], "symbols": ["Si", "Si", "Si", "Si", "Si", "Si", "Si", "Si", "Si", "Si", "Si", "Si", "Si", "Si", "Si", "Si", "Si", "Si", "Si", "Si", "Si", "Si", "Si", "Si", "Si", "Si", "Si", "Si", "Si", "Ge", "Si", "Si"], "positions_A": [[0.003, 0.0, 0.682], [1.933, 0.0, 2.031], [1.933, 1.929, 3.379], [0.004, 1.929, 4.733], [0.001, -0.0, 6.093], [1.933, 0.0, 7.445], [1.933, 1.932, 8.798], [0.003, 1.929, 10.158], [-0.0, 3.865, 0.676], [1.933, 3.865, 2.03], [1.933, 5.801, 3.379], [0.004, 5.801, 4.733], [0.024, 3.865, 6.072], [1.933, 3.865, 7.445], [1.933, 5.798, 8.798], [0.003, 5.801, 10.158], [3.862, 0.0, 0.682], [5.798, 0.0, 2.031], [5.798, 1.933, 3.385], [3.861, 1.929, 4.733], [3.864, -0.0, 6.093], [5.798, -0.0, 7.446], [5.798, 1.909, 8.819], [3.862, 1.929, 10.158], [3.865, 3.865, 0.676], [5.798, 3.865, 2.031], [5.798, 5.797, 3.385], [3.861, 5.801, 4.733], [3.841, 3.865, 6.072], [5.798, 3.865, 7.445], [5.798, 5.822, 8.819], [3.862, 5.801, 10.158]]}}, "superlattice_before_relaxing": {"cell_A": [[7.73, 0.0, 0.0], [0.0, 7.73, 0.0], [0.0, 0.0, 32.683]], "symbols": ["Si", "Si", "Si", "Si", "Si", "Si", "Si", "Si", "Si", "Si", "Ge", "Si", "Si", "Si", "Ge", "Si", "Si", "Si", "Si", "Si", "Si", "Si", "Si", "Ge", "Ge", "Si", "Si", "Si", "Ge", "Ge", "Ge", "Si", "Si", "Si", "Si", "Si", "Si", "Si", "Ge", "Si", "Si", "Si", "Si", "Si", "Ge", "Si", "Si", "Si", "Si", "Si", "Si", "Si", "Si", "Si", "Si", "Si", "Si", "Si", "Si", "Si", "Si", "Si", "Si", "Si", "Si", "Si", "Si", "Si", "Si", "Si", "Si", "Si", "Si", "Si", "Si", "Si", "Si", "Ge", "Si", "Si", "Si", "Si", "Si", "Si", "Si", "Si", "Si", "Si", "Si", "Si", "Si", "Si", "Si", "Si", "Si", "Si"], "positions_A": [[0.0, 0.009, 0.695], [1.925, 0.023, 2.04], [1.926, 1.922, 3.419], [0.003, 1.925, 4.784], [7.727, 0.007, 6.154], [1.925, 0.02, 7.504], [1.9, 1.925, 8.881], [7.73, 1.924, 10.278], [7.726, 3.855, 0.691], [1.905, 3.84, 2.065], [1.923, 5.807, 3.425], [7.711, 5.805, 4.814], [0.021, 3.86, 6.135], [1.905, 3.845, 7.529], [1.925, 5.805, 8.905], [0.004, 5.805, 10.325], [3.864, 7.717, 0.714], [5.805, 0.0, 2.06], [5.805, 1.925, 3.424], [3.863, 1.906, 4.759], [3.868, 0.012, 6.158], [5.806, 0.025, 7.509], [5.829, 1.902, 8.903], [3.864, 1.902, 10.249], [3.868, 3.877, 0.711], [5.825, 3.864, 2.086], [5.809, 5.804, 3.431], [3.886, 5.825, 4.79], [3.844, 3.856, 6.139], [5.827, 3.842, 7.537], [5.804, 5.833, 8.929], [3.86, 5.824, 10.301], [0.0, 0.009, 11.654], [1.925, 0.023, 12.999], [1.926, 1.922, 14.378], [0.003, 1.925, 15.743], [7.726, 3.855, 11.65], [1.905, 3.84, 13.024], [1.923, 5.807, 14.384], [7.711, 5.805, 15.773], [3.864, 7.717, 11.673], [5.805, 0.0, 13.019], [5.805, 1.925, 14.383], [3.863, 1.906, 15.717], [3.868, 3.877, 11.67], [5.825, 3.864, 13.044], [5.809, 5.804, 14.39], [3.886, 5.825, 15.749], [0.003, -0.0, 17.12], [1.933, -0.0, 18.469], [1.933, 1.929, 19.817], [0.004, 1.929, 21.172], [0.001, -0.0, 22.531], [1.933, -0.0, 23.884], [1.933, 1.932, 25.237], [0.003, 1.929, 26.596], [7.73, 3.865, 17.115], [1.933, 3.865, 18.468], [1.933, 5.801, 19.817], [0.004, 5.801, 21.172], [0.024, 3.865, 22.511], [1.933, 3.865, 23.883], [1.933, 5.798, 25.237], [0.003, 5.801, 26.596], [3.862, -0.0, 17.12], [5.798, -0.0, 18.47], [5.798, 1.933, 19.823], [3.861, 1.929, 21.172], [3.864, -0.0, 22.531], [5.798, 7.73, 23.885], [5.798, 1.909, 25.257], [3.862, 1.929, 26.596], [3.865, 3.865, 17.115], [5.798, 3.865, 18.469], [5.798, 5.797, 19.823], [3.861, 5.801, 21.172], [3.841, 3.865, 22.511], [5.798, 3.865, 23.884], [5.798, 5.822, 25.257], [3.862, 5.801, 26.596], [0.003, -0.0, 27.95], [1.933, -0.0, 29.299], [1.933, 1.929, 30.647], [0.004, 1.929, 32.001], [7.73, 3.865, 27.945], [1.933, 3.865, 29.298], [1.933, 5.801, 30.647], [0.004, 5.801, 32.001], [3.862, -0.0, 27.95], [5.798, -0.0, 29.299], [5.798, 1.933, 30.653], [3.861, 1.929, 32.001], [3.865, 3.865, 27.945], [5.798, 3.865, 29.299], [5.798, 5.797, 30.653], [3.861, 5.801, 32.001]]}, "superlattice_after_relaxing": {"cell_A": [[7.73, 0.0, 0.0], [0.0, 7.73, 0.0], [0.0, 0.0, 32.683]], "symbols": ["Si", "Si", "Si", "Si", "Si", "Si", "Si", "Si", "Si", "Si", "Ge", "Si", "Si", "Si", "Ge", "Si", "Si", "Si", "Si", "Si", "Si", "Si", "Si", "Ge", "Ge", "Si", "Si", "Si", "Ge", "Ge", "Ge", "Si", "Si", "Si", "Si", "Si", "Si", "Si", "Ge", "Si", "Si", "Si", "Si", "Si", "Ge", "Si", "Si", "Si", "Si", "Si", "Si", "Si", "Si", "Si", "Si", "Si", "Si", "Si", "Si", "Si", "Si", "Si", "Si", "Si", "Si", "Si", "Si", "Si", "Si", "Si", "Si", "Si", "Si", "Si", "Si", "Si", "Si", "Ge", "Si", "Si", "Si", "Si", "Si", "Si", "Si", "Si", "Si", "Si", "Si", "Si", "Si", "Si", "Si", "Si", "Si", "Si"], "positions_A": [[-0.006, 0.004, 0.68], [1.928, 0.022, 2.017], [1.926, 1.918, 3.406], [0.004, 1.925, 4.776], [7.728, 0.007, 6.149], [1.924, 0.021, 7.502], [1.899, 1.924, 8.881], [7.731, 1.922, 10.282], [7.725, 3.861, 0.695], [1.909, 3.843, 2.058], [1.926, 5.811, 3.416], [7.711, 5.806, 4.806], [0.022, 3.86, 6.129], [1.904, 3.845, 7.527], [1.924, 5.805, 8.906], [0.006, 5.806, 10.331], [3.872, 7.733, 0.688], [5.803, -0.001, 2.05], [5.805, 1.924, 3.416], [3.862, 1.904, 4.751], [3.868, 0.013, 6.156], [5.806, 0.026, 7.507], [5.83, 1.9, 8.905], [3.863, 1.9, 10.251], [3.87, 3.863, 0.696], [5.822, 3.866, 2.082], [5.806, 5.806, 3.426], [3.886, 5.827, 4.787], [3.843, 3.855, 6.134], [5.828, 3.842, 7.535], [5.805, 5.835, 8.931], [3.859, 5.825, 10.305], [0.002, 0.01, 11.666], [1.927, 0.025, 13.019], [1.928, 1.93, 14.398], [-0.003, 1.928, 15.754], [7.727, 3.853, 11.653], [1.904, 3.838, 13.028], [1.924, 5.798, 14.397], [7.704, 5.801, 15.779], [3.862, 7.718, 11.682], [5.803, 0.001, 13.029], [5.801, 1.928, 14.393], [3.867, 1.933, 15.743], [3.868, 3.877, 11.673], [5.826, 3.862, 13.048], [5.807, 5.8, 14.393], [3.891, 5.796, 15.761], [-0.007, 0.004, 17.116], [1.935, 0.0, 18.45], [1.934, 1.928, 19.807], [0.006, 1.928, 21.167], [0.001, -0.001, 22.528], [1.932, -0.0, 23.884], [1.933, 1.932, 25.238], [0.004, 1.93, 26.599], [7.725, 3.86, 17.112], [1.935, 3.864, 18.455], [1.934, 5.802, 19.806], [0.004, 5.802, 21.164], [0.025, 3.866, 22.506], [1.932, 3.866, 23.882], [1.933, 5.798, 25.238], [0.005, 5.801, 26.598], [3.872, 0.002, 17.102], [5.794, 0.005, 18.469], [5.796, 1.933, 19.825], [3.859, 1.929, 21.169], [3.863, -0.001, 22.529], [5.798, 7.73, 23.884], [5.797, 1.909, 25.259], [3.861, 1.929, 26.601], [3.87, 3.862, 17.106], [5.795, 3.859, 18.466], [5.796, 5.797, 19.816], [3.86, 5.801, 21.166], [3.84, 3.866, 22.508], [5.798, 3.865, 23.882], [5.797, 5.822, 25.259], [3.86, 5.802, 26.6], [0.006, -0.001, 27.953], [1.929, 0.0, 29.313], [1.93, 1.932, 30.664], [-0.007, 1.936, 32.014], [7.731, 3.866, 27.95], [1.932, 3.865, 29.307], [1.929, 5.798, 30.664], [-0.002, 5.795, 32.021], [3.859, -0.0, 27.958], [5.801, -0.001, 29.3], [5.8, 1.93, 30.65], [3.872, 1.911, 31.997], [3.864, 3.866, 27.95], [5.798, 3.867, 29.303], [5.801, 5.8, 30.658], [3.867, 5.819, 32.003]]}, "run_times": ["r²SCAN+rVV10 relaxation of a strained layer in VASP, 2 runs (32 atoms): 481 to 882 s each on 16 vCPUs (AMD EPYC).", "r²SCAN and HSE06 levels of a strained layer in VASP, 2 runs (32 atoms): 352 to 696 s each on 16 vCPUs (AMD EPYC).", "r²SCAN levels of a strained layer, without and with spin–orbit coupling, in VASP, 2 runs (32 atoms): 265 to 410 s each on 16 vCPUs (AMD EPYC).", "r²SCAN relaxation of the superlattice in VASP (96 atoms): 274 s on 60 vCPUs (AMD EPYC)."]}